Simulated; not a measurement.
{"formula": "C14H8N2O4", "space_group": "Pc", "property": "orbital make-up of the electronic states", "method": {"name": "r²SCAN+rVV10, with Löwdin's projections of the states", "program": "our DFT code", "known_error": "In our tests on 61 crystals, our DFT code and VASP agreed within 0.05 eV on a centre and 1 point on a share nine times in ten, but another choice of orbitals often changes a share by 10 to 60% of itself, and typically moves a centre by 0.1 eV, or by 0.3 for an early metal's d and 0.7 for a metal's p."}, "notes": ["Our DFT code projects the states on free atoms' orbitals, made orthogonal by Löwdin's method, and our own script averages over energy, so counts and shares are approximate.", "A shell's centre is the mean energy of the middle 80% of its filled states, over all its element's atoms, and its marks are the means around their 10% and 90% points. Its count includes its share of the bonds, so a formally empty shell has one too.", "Energies are from the valence-band top, and states are counted down to −12 eV. A shell may have gaps between its marks, so its centre is a mean and needn't be a level. Weight in a distant band can pull a mark far out, and the centre too.", "The shares of the highest filled and the lowest empty state are means over any states that are degenerate with them. Those within 0.3 eV can differ, since a flatter band nearby can outweigh that state.", "The rest of the states lies in shells that aren't named, such as most elements' outer s, or in no orbital, as between the atoms.", "The remaining notes are on the crystal's structure and ground state.", "In a crystal of molecules, the gap in r²SCAN+rVV10 was typically 35 to 45% narrower than by G₀W₀ in our tests."], "caution": "Some of these results are doubtful; see the notes after them.", "structure": {"cell": {"a": 6.598, "b": 3.601, "c": 23.713, "beta": 101.1}, "sites": [["C", "2a", 0, 0.0423, 0], ["C", "2a", 0.0631, -0.0162, 0.563], ["C", "2a", 0.0983, 0.0889, 0.6793], ["C", "2a", 0.2466, 0.1177, 0.0983], ["C", "2a", 0.262, 0.06, 0.1572], ["C", "2a", 0.3556, 0.1051, 0.3652], ["C", "2a", 0.4424, 0.2537, 0.3214], ["C", "2a", 0.4749, 0.053, 0.4197], ["C", "2a", 0.6518, 0.3395, 0.3332], ["C", "2a", 0.683, 0.1519, 0.4305], ["C", "2a", 0.7317, 0.23, 0.5367], ["C", "2a", 0.7755, 0.2923, 0.3871], ["C", "2a", 0.9005, 0.1371, 0.585], ["C", "2a", 0.9134, 0.1903, 0.6433], ["H", "2a", 0.1133, 0.1304, 0.7252], ["H", "2a", 0.1942, 0.027, 0.357], ["H", "2a", 0.3719, 0.2382, 0.0809], ["H", "2a", 0.3517, 0.3033, 0.279], ["H", "2a", 0.4038, 0.1342, 0.1862], ["H", "2a", 0.4067, 0.0655, 0.9536], ["H", "2a", 0.787, 0.3073, 0.6606], ["H", "2a", 0.9356, 0.3759, 0.3952], ["O", "2a", 0.0906, 0.176, 0.9651], ["O", "2a", 0.5697, 0.3867, 0.5369], ["O", "2a", 0.6306, 0.4081, 0.7429], ["O", "2a", 0.9338, 0.4614, 0.7968], ["N", "2a", 0.7454, 0.4994, 0.2879], ["N", "2a", 0.8, 0.1124, 0.4865]], "relaxed_in": "r²SCAN+rVV10", "starting_structure": "a measured one from the Crystallography Open Database"}, "values": {"filled_shells": {"C 2p": {"electrons_per_atom": 2.7, "centre_eV": -4.83, "lower_mark_eV": -9.5, "upper_mark_eV": -1.0}, "H 1s": {"electrons_per_atom": 0.7, "centre_eV": -5.6, "lower_mark_eV": -9.6, "upper_mark_eV": -3.2}, "O 2p": {"electrons_per_atom": 4.5, "centre_eV": -3.53, "lower_mark_eV": -7.9, "upper_mark_eV": -1.0}, "N 2p": {"electrons_per_atom": 2.7, "centre_eV": -6.76, "lower_mark_eV": -10.8, "upper_mark_eV": -1.2}}, "shares_within_0.3_eV_of_the_valence_band_top_percent": {"C 2p": 80, "N 2p": 17, "O 2p": 3, "the rest": 1}, "shares_within_0.3_eV_of_the_conduction_band_bottom_percent": {"O 2p": 42, "C 2p": 28, "N 2p": 27, "the rest": 3}, "shares_of_the_highest_filled_state_percent": {"C 2p": 82, "N 2p": 15, "O 2p": 2, "the rest": 1}, "shares_of_the_lowest_empty_state_percent": {"O 2p": 41, "C 2p": 31, "N 2p": 25, "H 1s": 1, "the rest": 3}}, "ground_state": {"method": "r²SCAN+rVV10", "program": "our DFT code", "energy_above_hull_meV_per_atom": 346, "magnetic_order": "none"}, "notes_on_the_results": {"notes": ["What a shell has below the lowest energy that is counted, as in the 2s bands of N, O and F, is left out, so its count can be short. That limit may run through a band here, so the marks and centres of N 2p may depend on it."]}, "run_times": {"this_property": ["Our DFT code, r²SCAN+rVV10 single point with density of states (56 atoms, 84 k-points, 405-point k-mesh for the density of states): 2.6 min on 16 vCPUs (AMD EPYC)."]}}